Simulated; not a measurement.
{"formula": "CuBS2", "space_group": "I-42d", "property": "point defect", "of": {"defect": "interstitial H"}, "method": {"name": "HSE06 supercell at one k-point, with the atoms held where r²SCAN left them after a search in PBEsol, and corrected for its size", "program": "VASP 6.6.1, with our DFT code for the band gap and the permittivities, and pydefect 0.10.1 for the correction", "known_error": "Hydrogen's levels were 0.09 eV from measured ones on average in eight semiconductors."}, "notes": ["Charges from +1 to −1 were calculated, in a supercell of 64 atoms whose images lie 10.0 Å apart. There, at one mean-value k-point, away from Γ, VASP relaxed eleven defect structures with PBEsol, and then, with r²SCAN, the best at each charge that the defect held. A relaxation stops, often at its first step in the second functional, once it is predicted to gain under 4 meV more in the first or 8 meV in the second, and that gain is counted. One that runs out of steps may have up to 50 meV left. The size correction (after Kumagai and Oba) uses a static permittivity of 9.0 to 9.2 by axis.", "Only its likeliest places were calculated, so a lower one may have been missed. Only the nearest neighbours are listed, so longer bonds may be left out.", "The remaining notes are on the crystal's structure and ground state.", "r²SCAN puts Cu's and Ag's filled d levels too high, so such a compound's gap is typically 0.6 to 1.1 eV too narrow, and can close."], "caution": "Some of these results are doubtful; see the notes after them.", "structure": {"cell": {"a": 4.988, "c": 9.042}, "sites": [["Cu", "4a", 0, 0, 0], ["B", "4b", 0, 0, 0.5], ["S", "8d", 0.303, 0.25, 0.125]], "relaxed_in": "r²SCAN", "starting_structure": "a calculated one from the Materials Project"}, "values": {"host_band_gap_eV": 2.77, "stable_charges": [1, -1], "transition_levels": [{"charges": "+1/-1", "above_valence_band_eV": 1.08, "below_conduction_band_eV": 1.68}]}, "ground_state": {"method": "r²SCAN", "program": "our DFT code", "energy_above_hull_meV_per_atom": 0, "magnetic_order": "none"}, "notes_on_the_results": {"notes": ["VASP then ran HSE06 on three of the defect's structures and on the perfect cell, with the atoms held. Those are the states that were stable in r²SCAN or might become so, and the hybrid hasn't tested any other charge. The valence-band top is the perfect cell's highest level, moved by r²SCAN's step from its k-point to the true top, and the gap of 2.8 eV is HSE06's by our DFT code.", "As the Fermi level rises through the gap, the defect's charge goes from +1 to −1. (+1/−1) lies 1.08 eV above the valence-band top and 1.68 eV below the conduction-band bottom. It takes more than one electron at once (negative U), and there the charge 0 lies 0.58 eV higher.", "Counting from the valence-band top, the study from r²SCAN's energies, in the same gap, has (+1/−1) at 1.15 eV.", "At a charge of +1, it has 1 S at 1.36 Å. At a charge of −1, it has 1 B at 1.17 Å, and one B atom has moved 1.0 Å towards it.", "HSE06 often makes so wide a gap too narrow, by a few tenths of an eV or, in the widest, by over 2 eV, so levels may lie further from one edge or both than is given, and one just inside the true gap may be missed."]}, "run_times": {"this_property": ["Our DFT code, r²SCAN single point (8 atoms, 75 k-points): 4 s on 4 vCPUs (AMD EPYC).", "Our DFT code, HSE06 single point with band energies (8 atoms, 75 k-points, bands at 2 k-points): 20 s on 16 vCPUs (AMD EPYC).", "Our DFT code, r²SCAN single point with band energies (8 atoms, 6×6×6 k-mesh, bands at 4 k-points): 6 s on 4 vCPUs (AMD EPYC).", "Our DFT code, r²SCAN DFPT Γ-point phonons, permittivity and Born charges with their ground state (8 atoms, 128 k-points, 128-point k-mesh for the density and further k-points of its own for the field's response): 12 s on 16 vCPUs (AMD EPYC).", "pydefect, finite-size charge corrections, 18 runs: 2 to 3 s each on 4 vCPUs (AMD EPYC), summing to 43 s.", "Its runs, timed or not, include those on the perfect crystal, and the semilocal search for the defect's structures."]}}